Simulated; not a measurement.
{"formula": "RePO3Cl6", "space_group": "P2_1/c", "property": "Bader charges", "method": {"name": "r²SCAN+rVV10, with Bader's analysis of the density", "program": "our DFT code", "known_error": "In our tests on over 100 crystals, our DFT code's and VASP's mean charges of an element differed by 0.01 e in the median, and by about 0.3 e at most, in perchlorates, where our DFT code's match a calculation with all the electrons."}, "notes": ["Sites are numbered by element in the order of the structure's list, and are given only where an element's atoms differ by 0.05 e or more.", "A Bader charge is not an oxidation state: in a salt it's usually smaller, and in an alloy it also counts how the atoms share the space.", "Our own script averages the atoms' charges, and gives any maximum of the density on a bond between two like atoms of a non-metal or metalloid to those atoms.", "The values leave out spin–orbit coupling.", "The remaining notes are on the crystal's structure and ground state.", "In a crystal of molecules, the gap in r²SCAN+rVV10 was typically 35 to 45% narrower than by G₀W₀ in our tests."], "structure": {"cell": {"a": 6.129, "b": 12.276, "c": 13.318, "beta": 99.34}, "sites": [["Re", "4e", 0.1175, 0.2059, -0.0019], ["P", "4e", 0.4099, 0.0986, 0.6732], ["O", "4e", 0.0362, 0.6003, 0.5529], ["O", "4e", 0.2171, 0.2404, 0.3973], ["O", "4e", 0.3199, 0.1497, 0.5749], ["Cl", "4e", 0.0395, 0.185, 0.1663], ["Cl", "4e", 0.161, 0.6649, 0.0156], ["Cl", "4e", 0.1802, 0.0373, 0.7457], ["Cl", "4e", 0.396, 0.0253, 0.3464], ["Cl", "4e", 0.4374, 0.1144, 0.0573], ["Cl", "4e", 0.4108, 0.6976, 0.7295]], "relaxed_in": "r²SCAN+rVV10", "starting_structure": "a calculated one from the Materials Project"}, "values": {"mean_charges_e": {"Re": 2.7, "P": 3.25, "O": -0.95, "Cl": -0.52}, "charges_of_unlike_sites_e": {"O1": -0.69, "O2": -0.7, "O3": -1.47, "Cl1": -0.53, "Cl2": -0.44, "Cl3": -0.58, "Cl4": -0.57, "Cl5": -0.4, "Cl6": -0.57}, "mean_basin_volumes_Å3": {"Re": 10.4, "P": 4.9, "O": 16.3, "Cl": 30.4}}, "ground_state": {"method": "r²SCAN+rVV10", "program": "our DFT code", "energy_above_hull_meV_per_atom": 24, "magnetic_order": "none"}, "run_times": {"this_property": ["Our DFT code, r²SCAN+rVV10 single point with Bader charges (44 atoms, 40 k-points): 48 s on 16 vCPUs (Intel Xeon)."]}}